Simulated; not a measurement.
{"formula": "Mg2ZnO3", "space_group": "Cmc2_1", "property": "point defect", "of": {"defect": "Al on Zn's site"}, "method": {"name": "HSE06 supercell at one k-point, with the atoms held where r²SCAN left them after a search in PBEsol, and corrected for its size", "program": "VASP 6.6.1, with our DFT code for the band gap and the permittivities, and pydefect 0.10.1 for the correction"}, "notes": ["Charges from +1 to −1 were calculated, in a supercell of 72 atoms whose images lie 9.8 Å apart. There, at one mean-value k-point, away from Γ, VASP relaxed ten defect structures with PBEsol, and then, with r²SCAN, the best at each charge that the defect held. A relaxation stops, often at its first step in the second functional, once it is predicted to gain under 4 meV more in the first or 8 meV in the second, and that gain is counted. One that runs out of steps may have up to 50 meV left. The size correction (after Kumagai and Oba) uses a static permittivity of 6.1 to 7.3 by axis.", "Only the nearest neighbours are listed, so longer bonds may be left out.", "The remaining notes are on the crystal's structure and ground state.", "The gap in r²SCAN is typically 20 to 30% too narrow, by our tests."], "caution": "Some of these results are doubtful; see the notes after them.", "structure": {"cell": {"a": 9.781, "b": 5.645, "c": 5.131}, "sites": [["Mg", "8b", 0.1663, 0.168, 0], ["Zn", "4a", 0, 0.3324, 0.4979], ["O", "4a", 0, 0.3329, 0.8865], ["O", "8b", 0.1677, 0.1648, 0.3856]], "relaxed_in": "r²SCAN", "starting_structure": "a calculated one from the Alexandria database"}, "values": {"host_band_gap_eV": 4.3, "stable_charges": [1, 0], "transition_levels": [{"charges": "+1/0", "above_valence_band_eV": 4.19, "below_conduction_band_eV": 0.11, "kind": "shallow donor"}]}, "ground_state": {"method": "r²SCAN", "program": "our DFT code", "energy_above_hull_meV_per_atom": 72, "magnetic_order": "none"}, "notes_on_the_results": {"notes": ["VASP then ran HSE06 on two of the defect's structures and on the perfect cell, with the atoms held. Those are the states that were stable in r²SCAN or might become so, and the hybrid hasn't tested any other charge. The valence-band top is the perfect cell's highest level, moved by r²SCAN's step from its k-point to the true top, and the gap of 4.3 eV is HSE06's by our DFT code.", "As the Fermi level rises through the gap, the defect's charge goes from +1 to 0. (+1/0) is shallow: no deeper state of its electron was found, and a hydrogen-like model with a calculated band mass of 0.34 free-electron masses binds it by roughly 0.11 eV. No negative state was found to be stable in the gap.", "Counting from the valence-band top, the study from r²SCAN's energies, in the same gap, has (+1/0) shallow, about 0.11 eV from the conduction-band bottom by a hydrogen-like model.", "At a charge of +1, it has 4 O at 1.80 Å, where Zn had 4 O at 1.98 Å.", "In HSE06 some of the charge is in a band at a charge of 0, so that state is left out.", "At a charge of −1 the extra electrons spread widely from each of the search's usual starting structures that settled in PBEsol, whose conduction band lies too low. So four distorted starting structures were relaxed again at a k-point where that band lies 0.94 eV higher. None gave a settled structure with those electrons localised in the gap. A DX centre isn't ruled out.", "These further numbers aren't settled. A state at a charge of 0 isn't counted, since some of the charge is in a band. If it is counted, then by HSE06's own states, at +1 and 0, (+1/0) lies 0.24 eV inside the conduction band. The energy of so spread an electron depends on the cell. At its one k-point, the perfect crystal's lowest empty level lies 0.72 eV above the conduction-band bottom, and the electron gains up to 0.15 eV by exchange with itself.", "A shallow level's depth isn't the hybrid's own, since the model takes its mass and permittivity from the study in r²SCAN. HSE06 often makes so wide a gap too narrow, by a few tenths of an eV or, in the widest, by over 2 eV, so levels may lie further from one edge or both than is given, and one just inside the true gap may be missed.", "The remaining notes are on the crystal's structure and ground state.", "Another structure of this formula, one from the Materials Project in space group P-3m1, lies 38 meV per atom below the crystal."], "on_the_method": {"known_error": "Twenty donors' levels were 0.13 eV from measured ones on average, but the eight deeper than 0.1 eV were 0.3 off and the worst 1.2."}}, "run_times": {"this_property": ["Our DFT code, r²SCAN single point (12 atoms, 72 k-points): 8 s on 4 vCPUs (AMD EPYC).", "Our DFT code, HSE06 single point (12 atoms, 36 k-points): 18 s on 16 vCPUs (AMD EPYC).", "Our DFT code, r²SCAN single point with band energies (12 atoms, 150 k-points, bands at 4 k-points): 12 s on 4 vCPUs (AMD EPYC).", "Our DFT code, r²SCAN DFPT Γ-point phonons, permittivity and Born charges with their ground state (12 atoms, 72 k-points, further k-points of its own for the field's response): 24 s on 16 vCPUs (AMD EPYC).", "pydefect, finite-size charge corrections, 10 runs: 2 to 3 s each on 4 vCPUs (AMD EPYC), summing to 24 s.", "Its runs, timed or not, include those on the perfect crystal, and the semilocal search for the defect's structures."]}}